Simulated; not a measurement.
{"formula": "Cs2AgClF8", "space_group": "Immm", "property": "refractive index and optical absorption", "method": {"name": "r²SCAN by independent particles, moved to HSE06's gap, without excitons, local fields, phonons or spin–orbit coupling", "program": "dft", "known_error": "In our tests on 54 crystals with direct gaps over 1.2 eV, it missed the refractive index measured below the gap by 3% on average, while Abbe numbers were about a quarter too high, and absorption near the edge was often only half the measured."}, "notes": ["Local fields, which are strong in a molecule or a molecular ion, would lower the index most along its bonds, and can halve the birefringence.", "If this gap lies between the filled and the empty d levels of Ag, excitations within that shell can absorb light far below it.", "The onsets share the error of HSE06's gap. In our one test on a compound with trivalent Cu, Ag or Au, the mixed-valent AgO, HSE06's gap was a few tenths of an eV narrower than the measured one, though it often overstates other metals' gaps between d levels.", "Coordinates of k are in the reciprocal axes of the conventional cell.", "The remaining notes are on the crystal's structure and ground state.", "r²SCAN puts Cu's and Ag's filled d levels too high, so such a compound's gap is typically 1 to 2 eV too narrow, and can close."], "structure": {"cell": {"a": 5.349, "b": 6.53, "c": 12.6}, "sites": [["Cs", "4i", 0, 0, 0.2183], ["Ag", "2b", 0, 0.5, 0.5], ["Cl", "2d", 0.5, 0, 0.5], ["F", "4g", 0, 0.2207, 0], ["F", "4j", 0.5, 0, 0.3551], ["F", "8l", 0, 0.2989, 0.389]], "relaxed_in": "r²SCAN", "starting_structure": "a calculated one, made by putting other elements into a structure from the Materials Project or the Crystallography Open Database and relaxing it with the learned potential PET-OMat"}, "values": {"refractive_index_at_long_wavelengths": 1.68, "electronic_permittivity": 2.81, "refractive_index_at_589_nm": 1.71, "refractive_index_at_589_nm_by_polarisation": {"along a": 1.45, "along b": 1.81, "along c": 1.84}, "birefringence_at_long_wavelengths": 0.35, "birefringence_at_589_nm": 0.39, "abbe_number": 28, "onset_of_direct_absorption_at_1_per_μm_eV": 4.22, "onset_above_band_gap_eV": 0.84, "onset_of_direct_absorption_at_10_per_μm_eV": 4.93, "direct_absorption_at_589_nm_per_μm": 0, "efficiency_of_an_ideal_solar_cell_0.5_μm_thick_by_direct_absorption_percent": 0.1}, "ground_state": {"method": "r²SCAN", "program": "dft", "energy_above_hull_meV_per_atom": 11, "magnetic_order": "none"}, "notes_on_the_results": {"notes": ["Every transition is moved up by 1.52 eV, which makes the least direct gap 3.40 eV, as in HSE06. That is also its band gap, to within 0.02 eV.", "The transition across r²SCAN's least direct gap, at the zone-boundary point k = (0.5, 0, 0.5), is forbidden or nearly so: its Kane energy 2|p|²/m is under 0.01 eV. The first transition at that point whose mean Kane energy is 1 eV or more lies 2.79 eV higher.", "Direct absorption that is under 1 per μm, but can still matter in a thick piece, begins at the least direct gap of 3.40 eV.", "Some polarisation reaches 1 per μm at 4.21 eV, and at 5.79 eV all of them do, a spread of 1.58 eV. By axis, it is first reached at 5.79 eV along a, 4.21 eV along b and 4.22 eV along c. In between, the strongest absorption falls back to 0.03 per μm, at 4.57 eV.", "Up to 10 eV, the mean ε₂, smoothed by 0.1 eV, has peaks of 1.2 at 5.2 eV, 7.3 at 6.2 eV, 4.7 at 6.7 eV and 3.6 at 9.0 eV.", "In hindsight, the test on AgO probably shows no error of HSE06's."]}, "run_times": {"this_property": ["HSE06 single point with band energies (12 atoms, 48 k-points, bands at 4 k-points): 18 s on 16 vCPUs (AMD EPYC).", "r²SCAN single point with independent-particle optics (12 atoms, 96 k-points, 48-point k-mesh for the optics, 94 bands, k·p interpolation between the k-points): 30 s on 4 vCPUs (Intel Xeon).", "r²SCAN single point with independent-particle optics (12 atoms, 96 k-points, 1 k-point for the optics, 20 empty bands): 13 s on 4 vCPUs (Intel Xeon).", "Together these used 7.7 vCPU-minutes."]}}